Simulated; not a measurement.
{"material": "amorphous Hf₀.₇Ga₀.₃O₁.₃₅N₀.₃₄ on 4H-SiC", "family": "amorphous insulators on GaN and silicon carbide", "design": {"channel": "4H-SiC", "host": "Hf", "guest": "Ga", "share": 0.3, "nitrogen": 0.2}, "what": "one periodic stack of amorphous Hf₀.₇Ga₀.₃O₁.₃₅N₀.₃₄ and 4H-SiC(0001), with two interfaces", "formula": "Ga11Hf26C120H24N15O58Si120", "method": "Quenched from the melt with the learned potential PET-MAD, and partly relaxed in r²SCAN with the channel's inner planes held. The barriers use this stack's line-up, HSE06 edges for the channel, and dielectric-dependent PBE0 edges for the vibrating glass. The channel is two mirrored halves, whose backs are capped with hydrogen and face each other across a gap.", "check_against_measurements": {"summary": "Barriers for holes were compared with 18 photoemission values from three groups, mostly of simple oxides on GaN. A change of insulator within one group's values was 0.63 eV off, against 1.03 eV for predicting no change, but among the metal oxides alone it was hardly better than predicting no change. Barriers for electrons failed the same check (1.6 eV off, no better than no change), and oxynitrides, the interface's own dipole and the other properties are unchecked.", "properties": {"barrier for holes": {"bar": "missed, with an error in a change of 0.63 eV, where 0.5 was allowed and predicting no change gives 1.03", "least_change_taken_as_resolved": "0.65 eV"}}, "failed": {"barrier for electrons": "an error in a change of 1.63 eV, against a bar of 0.50 and 1.60 for predicting no change"}}, "known_limit": "Against 12 measured cases on GaN and SiC, ten of this method's conduction edges were within about 0.8 eV, as often high as low. MgO's was about 3 eV too low, and that of an oxide of Al and Ti 1.5 eV too high. So a change in the barrier for electrons between insulators was no better than predicting none.", "caveats": ["By our own rule, a cell is partly crystallised if its cations' strongest Bragg peak is over half a perfect crystal's. Glassy ones have 0.15 to 0.4 of it, and some lie between.", "The hybrid's gaps of these glasses can miss those of real films by about 2 eV either way. Silica's is 9.9 eV against a measured 8.9 (Afanas'ev and Stesmans, 2000), and MgO's barriers on GaN are 2.3 eV for holes and 0.1 for electrons, against a measured 1.2 and 2.8 (Supardan and colleagues, 2019)."], "against_photoemission": "This very pair wasn't compared. In the check's HfO₂ on 4H-SiC, the insulator's conduction edge over the channel's valence edge is 0.23 eV above one group's measured value, and the barrier for holes is 0.57 eV above one group's measured value. Nitrogen moves the valence edge, and this design may miss by another amount.", "quench_ps": 13.8, "partly_crystallised": false, "strongest_bragg_peak_of_the_cations": 0.309, "barriers_ev": {"electrons": 0.614, "holes": 0.833}, "r2scan_gap_at_one_k_point_ev": 2.392, "largest_force_left_ev_angstrom": 0.115, "structure_from_learned_potential": {"lattice_angstrom": [[9.228, 5.328, 0.0], [-9.228, 5.328, 0.0], [0.0, 0.0, 43.924]], "sites_fractional": [["Si", 0.9976, 0.5033, 0.6235], ["Si", 0.1615, 0.8374, 0.6257], ["Si", 0.9958, 0.0007, 0.6253], ["Si", 0.1647, 0.3345, 0.6241], ["Si", 0.3301, 0.6675, 0.6219], ["Si", 0.3334, 0.1686, 0.6233], ["Si", 0.4975, 0.5039, 0.6232], ["Si", 0.6646, 0.8385, 0.6235], ["Si", 0.4976, 0.0012, 0.6233], ["Si", 0.666, 0.3394, 0.624], ["Si", 0.8337, 0.673, 0.6234], ["Si", 0.8326, 0.1725, 0.623], ["C", 0.1637, 0.67, 0.6098], ["C", 0.3309, 0.0013, 0.61], ["C", 0.1647, 0.1669, 0.6105], ["C", 0.3302, 0.5008, 0.6089], ["C", 0.498, 0.8351, 0.6091], ["C", 0.4991, 0.3364, 0.6093], ["C", 0.6657, 0.6712, 0.6099], ["C", 0.8317, 0.0041, 0.61], ["C", 0.6648, 0.1709, 0.6098], ["C", 0.832, 0.5041, 0.6099], ["C", 0.9979, 0.8372, 0.6094], ["C", 0.9999, 0.3374, 0.6097], ["Si", 0.1658, 0.6673, 0.5667], ["Si", 0.3325, 0.0, 0.5668], ["Si", 0.1662, 0.1663, 0.5669], ["Si", 0.3326, 0.4997, 0.5662], ["Si", 0.4998, 0.8337, 0.5662], ["Si", 0.4999, 0.3336, 0.5664], ["Si", 0.6667, 0.6677, 0.5666], ["Si", 0.8332, 0.0005, 0.5667], ["Si", 0.6662, 0.1675, 0.5666], ["Si", 0.8331, 0.5007, 0.5665], ["Si", 0.9999, 0.8342, 0.5667], ["Si", 0.0003, 0.3342, 0.5665], ["C", 0.1667, 0.5, 0.5524], ["C", 0.3333, 0.8333, 0.5524], ["C", 0.1667, 1.0, 0.5524], ["C", 0.3333, 0.3333, 0.5524], ["C", 0.5, 0.6667, 0.5524], ["C", 0.5, 0.1667, 0.5524], ["C", 0.6667, 0.5, 0.5524], ["C", 0.8333, 0.8333, 0.5524], ["C", 0.6667, 1.0, 0.5524], ["C", 0.8333, 0.3333, 0.5524], ["C", 0.0, 0.6667, 0.5524], ["C", 0.0, 0.1667, 0.5524], ["Si", 0.1667, 0.5, 0.5093], ["Si", 0.3333, 0.8333, 0.5093], ["Si", 0.1667, 1.0, 0.5093], ["Si", 0.3333, 0.3333, 0.5093], ["Si", 0.5, 0.6667, 0.5093], ["Si", 0.5, 0.1667, 0.5093], ["Si", 0.6667, 0.5, 0.5093], ["Si", 0.8333, 0.8333, 0.5093], ["Si", 0.6667, 1.0, 0.5093], ["Si", 0.8333, 0.3333, 0.5093], ["Si", 0.0, 0.6667, 0.5093], ["Si", 0.0, 0.1667, 0.5093], ["C", 0.1667, 0.6667, 0.4949], ["C", 0.3333, 0.0, 0.4949], ["C", 0.1667, 0.1667, 0.4949], ["C", 0.3333, 0.5, 0.4949], ["C", 0.5, 0.8333, 0.4949], ["C", 0.5, 0.3333, 0.4949], ["C", 0.6667, 0.6667, 0.4949], ["C", 0.8333, 0.0, 0.4949], ["C", 0.6667, 0.1667, 0.4949], ["C", 0.8333, 0.5, 0.4949], ["C", 0.0, 0.8333, 0.4949], ["C", 0.0, 0.3333, 0.4949], ["Si", 0.1667, 0.6667, 0.4519], ["Si", 0.3333, 0.0, 0.4519], ["Si", 0.1667, 0.1667, 0.4519], ["Si", 0.3333, 0.5, 0.4519], ["Si", 0.5, 0.8333, 0.4519], ["Si", 0.5, 0.3333, 0.4519], ["Si", 0.6667, 0.6667, 0.4519], ["Si", 0.8333, 0.0, 0.4519], ["Si", 0.6667, 0.1667, 0.4519], ["Si", 0.8333, 0.5, 0.4519], ["Si", 0.0, 0.8333, 0.4519], ["Si", 0.0, 0.3333, 0.4519], ["C", 1.0, 0.5, 0.4377], ["C", 0.1667, 0.8333, 0.4377], ["C", 0.0, 0.0, 0.4377], ["C", 0.1667, 0.3333, 0.4377], ["C", 0.3333, 0.6667, 0.4377], ["C", 0.3333, 0.1667, 0.4377], ["C", 0.5, 0.5, 0.4377], ["C", 0.6667, 0.8333, 0.4377], ["C", 0.5, 1.0, 0.4377], ["C", 0.6667, 0.3333, 0.4377], ["C", 0.8333, 0.6667, 0.4377], ["C", 0.8333, 0.1667, 0.4377], ["Si", 1.0, 0.5, 0.3946], ["Si", 0.1667, 0.8333, 0.3946], ["Si", 0.0, 0.0, 0.3946], ["Si", 0.1667, 0.3333, 0.3946], ["Si", 0.3333, 0.6667, 0.3946], ["Si", 0.3333, 0.1667, 0.3946], ["Si", 0.5, 0.5, 0.3946], ["Si", 0.6667, 0.8333, 0.3946], ["Si", 0.5, 1.0, 0.3946], ["Si", 0.6667, 0.3333, 0.3946], ["Si", 0.8333, 0.6667, 0.3946], ["Si", 0.8333, 0.1667, 0.3946], ["C", 0.1667, 0.6667, 0.3803], ["C", 0.3333, 0.0, 0.3803], ["C", 0.1667, 0.1667, 0.3803], ["C", 0.3333, 0.5, 0.3803], ["C", 0.5, 0.8333, 0.3803], ["C", 0.5, 0.3333, 0.3803], ["C", 0.6667, 0.6667, 0.3803], ["C", 0.8333, 0.0, 0.3803], ["C", 0.6667, 0.1667, 0.3803], ["C", 0.8333, 0.5, 0.3803], ["C", 0.0, 0.8333, 0.3803], ["C", 0.0, 0.3333, 0.3803], ["H", 0.1667, 0.6667, 0.3559], ["H", 0.3333, 0.0, 0.3559], ["H", 0.1667, 0.1667, 0.3559], ["H", 0.3333, 0.5, 0.3559], ["H", 0.5, 0.8333, 0.3559], ["H", 0.5, 0.3333, 0.3559], ["H", 0.6667, 0.6667, 0.3559], ["H", 0.8333, 0.0, 0.3559], ["H", 0.6667, 0.1667, 0.3559], ["H", 0.8333, 0.5, 0.3559], ["H", 0.0, 0.8333, 0.3559], ["H", 0.0, 0.3333, 0.3559], ["Si", 0.0008, 0.5041, 0.9998], ["Si", 0.1671, 0.8338, 0.0001], ["Si", 0.0068, 0.0074, 0.9995], ["Si", 0.1719, 0.3437, 0.9998], ["Si", 0.3374, 0.6709, 0.0008], ["Si", 0.3384, 0.1705, 0.0014], ["Si", 0.5065, 0.5013, 0.9988], ["Si", 0.6702, 0.8352, 0.9992], ["Si", 0.5046, 0.0003, 0.9979], ["Si", 0.6725, 0.336, 0.0006], ["Si", 0.8358, 0.6716, 0.9988], ["Si", 0.8398, 0.1703, 0.9986], ["C", 0.1689, 0.6693, 0.0143], ["C", 0.3365, 0.0008, 0.0132], ["C", 0.1712, 0.1736, 0.0139], ["C", 0.34, 0.504, 0.0137], ["C", 0.5051, 0.8369, 0.014], ["C", 0.5042, 0.3357, 0.0146], ["C", 0.6693, 0.6691, 0.0135], ["C", 0.8374, 0.0023, 0.0131], ["C", 0.6708, 0.1671, 0.0131], ["C", 0.8356, 0.5053, 0.0143], ["C", 0.0024, 0.838, 0.0136], ["C", 0.0028, 0.3377, 0.0139], ["Si", 0.1668, 0.6671, 0.0573], ["Si", 0.3342, 0.9998, 0.057], ["Si", 0.1671, 0.1679, 0.0573], ["Si", 0.3347, 0.5005, 0.0571], ["Si", 0.5012, 0.8343, 0.0571], ["Si", 0.5007, 0.3341, 0.0575], ["Si", 0.6669, 0.6669, 0.057], ["Si", 0.8339, 0.0002, 0.0569], ["Si", 0.6674, 0.1663, 0.0567], ["Si", 0.8337, 0.5011, 0.0572], ["Si", 0.0, 0.834, 0.0571], ["Si", 0.0002, 0.334, 0.0571], ["C", 0.1667, 0.5, 0.0715], ["C", 0.3333, 0.8333, 0.0715], ["C", 0.1667, 1.0, 0.0715], ["C", 0.3333, 0.3333, 0.0715], ["C", 0.5, 0.6667, 0.0715], ["C", 0.5, 0.1667, 0.0715], ["C", 0.6667, 0.5, 0.0715], ["C", 0.8333, 0.8333, 0.0715], ["C", 0.6667, 1.0, 0.0715], ["C", 0.8333, 0.3333, 0.0715], ["C", 0.0, 0.6667, 0.0715], ["C", 0.0, 0.1667, 0.0715], ["Si", 0.1667, 0.5, 0.1146], ["Si", 0.3333, 0.8333, 0.1146], ["Si", 0.1667, 1.0, 0.1146], ["Si", 0.3333, 0.3333, 0.1146], ["Si", 0.5, 0.6667, 0.1146], ["Si", 0.5, 0.1667, 0.1146], ["Si", 0.6667, 0.5, 0.1146], ["Si", 0.8333, 0.8333, 0.1146], ["Si", 0.6667, 1.0, 0.1146], ["Si", 0.8333, 0.3333, 0.1146], ["Si", 0.0, 0.6667, 0.1146], ["Si", 0.0, 0.1667, 0.1146], ["C", 0.1667, 0.6667, 0.129], ["C", 0.3333, 0.0, 0.129], ["C", 0.1667, 0.1667, 0.129], ["C", 0.3333, 0.5, 0.129], ["C", 0.5, 0.8333, 0.129], ["C", 0.5, 0.3333, 0.129], ["C", 0.6667, 0.6667, 0.129], ["C", 0.8333, 0.0, 0.129], ["C", 0.6667, 0.1667, 0.129], ["C", 0.8333, 0.5, 0.129], ["C", 0.0, 0.8333, 0.129], ["C", 0.0, 0.3333, 0.129], ["Si", 0.1667, 0.6667, 0.172], ["Si", 0.3333, 0.0, 0.172], ["Si", 0.1667, 0.1667, 0.172], ["Si", 0.3333, 0.5, 0.172], ["Si", 0.5, 0.8333, 0.172], ["Si", 0.5, 0.3333, 0.172], ["Si", 0.6667, 0.6667, 0.172], ["Si", 0.8333, 0.0, 0.172], ["Si", 0.6667, 0.1667, 0.172], ["Si", 0.8333, 0.5, 0.172], ["Si", 0.0, 0.8333, 0.172], ["Si", 0.0, 0.3333, 0.172], ["C", 1.0, 0.5, 0.1862], ["C", 0.1667, 0.8333, 0.1862], ["C", 0.0, 0.0, 0.1862], ["C", 0.1667, 0.3333, 0.1862], ["C", 0.3333, 0.6667, 0.1862], ["C", 0.3333, 0.1667, 0.1862], ["C", 0.5, 0.5, 0.1862], ["C", 0.6667, 0.8333, 0.1862], ["C", 0.5, 1.0, 0.1862], ["C", 0.6667, 0.3333, 0.1862], ["C", 0.8333, 0.6667, 0.1862], ["C", 0.8333, 0.1667, 0.1862], ["Si", 1.0, 0.5, 0.2293], ["Si", 0.1667, 0.8333, 0.2293], ["Si", 0.0, 0.0, 0.2293], ["Si", 0.1667, 0.3333, 0.2293], ["Si", 0.3333, 0.6667, 0.2293], ["Si", 0.3333, 0.1667, 0.2293], ["Si", 0.5, 0.5, 0.2293], ["Si", 0.6667, 0.8333, 0.2293], ["Si", 0.5, 1.0, 0.2293], ["Si", 0.6667, 0.3333, 0.2293], ["Si", 0.8333, 0.6667, 0.2293], ["Si", 0.8333, 0.1667, 0.2293], ["C", 0.1667, 0.6667, 0.2437], ["C", 0.3333, 0.0, 0.2437], ["C", 0.1667, 0.1667, 0.2437], ["C", 0.3333, 0.5, 0.2437], ["C", 0.5, 0.8333, 0.2437], ["C", 0.5, 0.3333, 0.2437], ["C", 0.6667, 0.6667, 0.2437], ["C", 0.8333, 0.0, 0.2437], ["C", 0.6667, 0.1667, 0.2437], ["C", 0.8333, 0.5, 0.2437], ["C", 0.0, 0.8333, 0.2437], ["C", 0.0, 0.3333, 0.2437], ["H", 0.1667, 0.6667, 0.268], ["H", 0.3333, 0.0, 0.268], ["H", 0.1667, 0.1667, 0.268], ["H", 0.3333, 0.5, 0.268], ["H", 0.5, 0.8333, 0.268], ["H", 0.5, 0.3333, 0.268], ["H", 0.6667, 0.6667, 0.268], ["H", 0.8333, 0.0, 0.268], ["H", 0.6667, 0.1667, 0.268], ["H", 0.8333, 0.5, 0.268], ["H", 0.0, 0.8333, 0.268], ["H", 0.0, 0.3333, 0.268], ["O", 0.3434, 0.1711, 0.9634], ["O", 0.1507, 0.8318, 0.9621], ["O", 0.6436, 0.2834, 0.9015], ["Ga", 0.7567, 0.772, 0.8193], ["Hf", 0.6671, 0.5335, 0.6892], ["Hf", 0.992, 0.8516, 0.6954], ["O", 0.5996, 0.0599, 0.7736], ["N", 0.126, 0.1257, 0.7842], ["Ga", 0.3026, 0.613, 0.8151], ["Ga", 0.4672, 0.4388, 0.7401], ["Hf", 0.4952, 0.4236, 0.8108], ["O", 0.5827, 0.5429, 0.7716], ["O", 0.5933, 0.9834, 0.8957], ["O", 0.8093, 0.855, 0.9026], ["N", 0.4227, 0.0715, 0.7295], ["O", 0.8186, 0.5991, 0.9053], ["O", 0.3542, 0.1531, 0.9081], ["O", 0.3277, 0.6679, 0.6596], ["N", 0.4604, 0.2947, 0.8492], ["Hf", 0.9387, 0.0344, 0.7573], ["Hf", 0.2097, 0.7627, 0.8709], ["N", 0.2634, 0.95, 0.8441], ["N", 0.9405, 0.1894, 0.7191], ["Ga", 0.6982, 0.7224, 0.7482], ["Ga", 0.5535, 0.8848, 0.9351], ["Ga", 0.3311, 0.3376, 0.6788], ["O", 0.6674, 0.3505, 0.6622], ["O", 0.339, 0.6747, 0.9641], ["O", 0.3359, 0.7519, 0.7159], ["O", 0.8605, 0.1695, 0.9615], ["N", 0.3558, 0.7151, 0.8513], ["O", 0.3688, 0.7224, 0.7807], ["Hf", 0.0975, 0.8581, 0.8133], ["Hf", 0.0221, 0.1979, 0.9342], ["Hf", 0.1829, 0.0052, 0.9336], ["O", 0.1694, 0.33, 0.6614], ["O", 0.0456, 0.6799, 0.8429], ["N", 0.5555, 0.6167, 0.7172], ["Hf", 0.4895, 0.7299, 0.6928], ["Ga", 0.1322, 0.325, 0.7206], ["O", 0.5055, 0.9916, 0.9603], ["O", 0.6696, 0.8304, 0.961], ["O", 0.087, 0.0836, 0.9042], ["N", 0.1461, 0.8341, 0.6641], ["N", 0.9667, 0.6645, 0.7873], ["Hf", 0.5017, 0.1502, 0.689], ["O", 0.1196, 0.844, 0.9049], ["O", 0.5363, 0.4652, 0.9039], ["O", 0.1188, 0.1783, 0.8505], ["Hf", 0.0794, 0.2567, 0.8126], ["O", 0.3145, 0.4369, 0.8127], ["O", 0.6991, 0.8704, 0.848], ["O", 0.4669, 0.2682, 0.7755], ["O", 0.8344, 0.8989, 0.7158], ["Hf", 0.2817, 0.2527, 0.8799], ["O", 0.3491, 0.1809, 0.6618], ["Hf", 0.6345, 0.2498, 0.7528], ["O", 0.8162, 0.6639, 0.7229], ["O", 0.9954, 0.5142, 0.963], ["N", 0.6726, 0.5793, 0.8335], ["Hf", 0.2852, 0.5603, 0.9258], ["Hf", 0.004, 0.6515, 0.9309], ["Hf", 0.1669, 0.6778, 0.6876], ["O", 0.8969, 0.1709, 0.8976], ["Ga", 0.5323, 0.8006, 0.872], ["O", 0.1723, 0.3592, 0.9618], ["O", 0.6576, 0.8497, 0.6616], ["O", 0.758, 0.3273, 0.7923], ["Hf", 0.6859, 0.683, 0.9275], ["Hf", 0.416, 0.8884, 0.7545], ["O", 0.6044, 0.1083, 0.8392], ["O", 0.5696, 0.3554, 0.7166], ["O", 0.0948, 0.0002, 0.728], ["O", 0.218, 0.3633, 0.9055], ["Hf", 0.7339, 0.1878, 0.8779], ["O", 0.8706, 0.1617, 0.8393], ["N", 0.4989, 0.708, 0.9117], ["O", 0.8133, 0.3945, 0.8553], ["O", 0.8364, 0.4249, 0.7328], ["O", 0.0314, 0.0318, 0.961], ["O", 0.8313, 0.6761, 0.6614], ["O", 0.5943, 0.9079, 0.7195], ["O", 0.093, 0.4636, 0.8108], ["Hf", 0.9258, 0.4983, 0.8158], ["O", 0.5208, 0.4945, 0.9609], ["O", 0.8372, 0.6827, 0.961], ["N", 0.7901, 0.8511, 0.7793], ["O", 0.2548, 0.9263, 0.777], ["Ga", 0.4346, 0.111, 0.8429], ["O", 0.9793, 0.9887, 0.6623], ["Hf", 0.9056, 0.0026, 0.8694], ["Hf", 0.5223, 0.3144, 0.9353], ["Ga", 0.9315, 0.6156, 0.748], ["O", 0.8365, 0.1841, 0.6604], ["O", 0.0688, 0.7276, 0.7192], ["Hf", 0.6812, 0.4666, 0.8716], ["O", 0.9499, 0.8926, 0.8359], ["O", 0.6911, 0.1811, 0.7085], ["O", 0.9933, 0.5018, 0.6616], ["O", 0.9039, 0.1746, 0.7826], ["O", 0.4989, 0.0033, 0.6606], ["O", 0.6717, 0.3352, 0.9636], ["N", 0.2924, 0.3058, 0.722], ["Ga", 0.7379, 0.1417, 0.8065], ["Hf", 0.8973, 0.3454, 0.6974], ["N", 0.494, 0.5073, 0.6622], ["Hf", 0.2687, 0.1001, 0.7555], ["Hf", 0.7737, 0.0246, 0.695], ["N", 0.1457, 0.6101, 0.9071], ["O", 0.109, 0.4782, 0.7113]]}, "structure_after_r2scan": {"lattice_angstrom": [[9.228, 5.328, 0.0], [-9.228, 5.328, 0.0], [0.0, 0.0, 43.924]], "sites_fractional": [["Si", 0.9967, 0.4989, 0.6238], ["Si", 0.1612, 0.8333, 0.6263], ["Si", 0.9948, 0.9967, 0.6258], ["Si", 0.164, 0.331, 0.6243], ["Si", 0.3296, 0.6642, 0.622], ["Si", 0.3329, 0.1652, 0.6236], ["Si", 0.4965, 0.5003, 0.624], ["Si", 0.6637, 0.8342, 0.6235], ["Si", 0.4972, 0.9975, 0.6233], ["Si", 0.6653, 0.3351, 0.6241], ["Si", 0.8327, 0.6689, 0.6238], ["Si", 0.8318, 0.168, 0.6234], ["C", 0.163, 0.6664, 0.61], ["C", 0.3305, 0.9983, 0.6102], ["C", 0.164, 0.1637, 0.6107], ["C", 0.3299, 0.4978, 0.6091], ["C", 0.4974, 0.8318, 0.6091], ["C", 0.4986, 0.3335, 0.6097], ["C", 0.6649, 0.6674, 0.6101], ["C", 0.8311, 0.0006, 0.6101], ["C", 0.6647, 0.1676, 0.6099], ["C", 0.8316, 0.5008, 0.61], ["C", 0.9973, 0.8338, 0.6098], ["C", 0.999, 0.3335, 0.6099], ["Si", 0.1656, 0.6667, 0.5668], ["Si", 0.3323, 0.9994, 0.5669], ["Si", 0.166, 0.1655, 0.5671], ["Si", 0.3326, 0.4992, 0.5664], ["Si", 0.4997, 0.8331, 0.5663], ["Si", 0.4998, 0.3333, 0.5667], ["Si", 0.6663, 0.6668, 0.5668], ["Si", 0.8331, 0.9999, 0.5669], ["Si", 0.6662, 0.167, 0.5667], ["Si", 0.8331, 0.5002, 0.5667], ["Si", 0.9997, 0.8336, 0.567], ["Si", 0.0002, 0.3336, 0.5667], ["C", 0.1667, 0.5, 0.5524], ["C", 0.3333, 0.8333, 0.5524], ["C", 0.1667, 1.0, 0.5524], ["C", 0.3333, 0.3333, 0.5524], ["C", 0.5, 0.6667, 0.5524], ["C", 0.5, 0.1667, 0.5524], ["C", 0.6667, 0.5, 0.5524], ["C", 0.8333, 0.8333, 0.5524], ["C", 0.6667, 1.0, 0.5524], ["C", 0.8333, 0.3333, 0.5524], ["C", 0.0, 0.6667, 0.5524], ["C", 0.0, 0.1667, 0.5524], ["Si", 0.1667, 0.5, 0.5093], ["Si", 0.3333, 0.8333, 0.5093], ["Si", 0.1667, 1.0, 0.5093], ["Si", 0.3333, 0.3333, 0.5093], ["Si", 0.5, 0.6667, 0.5093], ["Si", 0.5, 0.1667, 0.5093], ["Si", 0.6667, 0.5, 0.5093], ["Si", 0.8333, 0.8333, 0.5093], ["Si", 0.6667, 1.0, 0.5093], ["Si", 0.8333, 0.3333, 0.5093], ["Si", 0.0, 0.6667, 0.5093], ["Si", 0.0, 0.1667, 0.5093], ["C", 0.1667, 0.6667, 0.4949], ["C", 0.3333, 0.0, 0.4949], ["C", 0.1667, 0.1667, 0.4949], ["C", 0.3333, 0.5, 0.4949], ["C", 0.5, 0.8333, 0.4949], ["C", 0.5, 0.3333, 0.4949], ["C", 0.6667, 0.6667, 0.4949], ["C", 0.8333, 0.0, 0.4949], ["C", 0.6667, 0.1667, 0.4949], ["C", 0.8333, 0.5, 0.4949], ["C", 0.0, 0.8333, 0.4949], ["C", 0.0, 0.3333, 0.4949], ["Si", 0.1667, 0.6667, 0.4519], ["Si", 0.3333, 0.0, 0.4519], ["Si", 0.1667, 0.1667, 0.4519], ["Si", 0.3333, 0.5, 0.4519], ["Si", 0.5, 0.8333, 0.4519], ["Si", 0.5, 0.3333, 0.4519], ["Si", 0.6667, 0.6667, 0.4519], ["Si", 0.8333, 0.0, 0.4519], ["Si", 0.6667, 0.1667, 0.4519], ["Si", 0.8333, 0.5, 0.4519], ["Si", 0.0, 0.8333, 0.4519], ["Si", 0.0, 0.3333, 0.4519], ["C", 1.0, 0.5, 0.4377], ["C", 0.1667, 0.8333, 0.4377], ["C", 0.0, 0.0, 0.4377], ["C", 0.1667, 0.3333, 0.4377], ["C", 0.3333, 0.6667, 0.4377], ["C", 0.3333, 0.1667, 0.4377], ["C", 0.5, 0.5, 0.4377], ["C", 0.6667, 0.8333, 0.4377], ["C", 0.5, 1.0, 0.4377], ["C", 0.6667, 0.3333, 0.4377], ["C", 0.8333, 0.6667, 0.4377], ["C", 0.8333, 0.1667, 0.4377], ["Si", 1.0, 0.5, 0.3946], ["Si", 0.1667, 0.8333, 0.3946], ["Si", 0.0, 0.0, 0.3946], ["Si", 0.1667, 0.3333, 0.3946], ["Si", 0.3333, 0.6667, 0.3946], ["Si", 0.3333, 0.1667, 0.3946], ["Si", 0.5, 0.5, 0.3946], ["Si", 0.6667, 0.8333, 0.3946], ["Si", 0.5, 1.0, 0.3946], ["Si", 0.6667, 0.3333, 0.3946], ["Si", 0.8333, 0.6667, 0.3946], ["Si", 0.8333, 0.1667, 0.3946], ["C", 0.1667, 0.6667, 0.3803], ["C", 0.3333, 0.0, 0.3803], ["C", 0.1667, 0.1667, 0.3803], ["C", 0.3333, 0.5, 0.3803], ["C", 0.5, 0.8333, 0.3803], ["C", 0.5, 0.3333, 0.3803], ["C", 0.6667, 0.6667, 0.3803], ["C", 0.8333, 0.0, 0.3803], ["C", 0.6667, 0.1667, 0.3803], ["C", 0.8333, 0.5, 0.3803], ["C", 0.0, 0.8333, 0.3803], ["C", 0.0, 0.3333, 0.3803], ["H", 0.1667, 0.6667, 0.3559], ["H", 0.3333, 0.0, 0.3559], ["H", 0.1667, 0.1667, 0.3559], ["H", 0.3333, 0.5, 0.3559], ["H", 0.5, 0.8333, 0.3559], ["H", 0.5, 0.3333, 0.3559], ["H", 0.6667, 0.6667, 0.3559], ["H", 0.8333, 0.0, 0.3559], ["H", 0.6667, 0.1667, 0.3559], ["H", 0.8333, 0.5, 0.3559], ["H", 0.0, 0.8333, 0.3559], ["H", 0.0, 0.3333, 0.3559], ["Si", 0.9991, 0.5003, 0.0006], ["Si", 0.1651, 0.8296, 0.0005], ["Si", 0.0049, 0.0036, 1.0], ["Si", 0.1693, 0.3394, 0.9999], ["Si", 0.3357, 0.6674, 0.0007], ["Si", 0.336, 0.1661, 0.0014], ["Si", 0.505, 0.4972, 0.9986], ["Si", 0.6681, 0.8316, 0.9996], ["Si", 0.5028, 0.9966, 0.9981], ["Si", 0.6707, 0.3327, 0.0008], ["Si", 0.8346, 0.6688, 0.9996], ["Si", 0.8384, 0.1672, 0.999], ["C", 0.168, 0.6661, 0.0147], ["C", 0.3349, 0.9974, 0.0134], ["C", 0.1698, 0.1705, 0.014], ["C", 0.3384, 0.5007, 0.0136], ["C", 0.503, 0.8334, 0.0142], ["C", 0.5022, 0.332, 0.0146], ["C", 0.6675, 0.6658, 0.0137], ["C", 0.8357, 0.999, 0.0134], ["C", 0.6694, 0.1643, 0.0133], ["C", 0.834, 0.5021, 0.0147], ["C", 0.0015, 0.8352, 0.0141], ["C", 0.0014, 0.3345, 0.0144], ["Si", 0.1668, 0.6666, 0.0574], ["Si", 0.3339, 0.9992, 0.0569], ["Si", 0.167, 0.1676, 0.0572], ["Si", 0.3345, 0.4999, 0.0569], ["Si", 0.5007, 0.8336, 0.0571], ["Si", 0.5003, 0.3334, 0.0574], ["Si", 0.6664, 0.6662, 0.0569], ["Si", 0.8336, 0.9995, 0.0569], ["Si", 0.6671, 0.1657, 0.0567], ["Si", 0.8332, 0.5005, 0.0573], ["Si", 0.9998, 0.8336, 0.0572], ["Si", 1.0, 0.3335, 0.0572], ["C", 0.1667, 0.5, 0.0715], ["C", 0.3333, 0.8333, 0.0715], ["C", 0.1667, 1.0, 0.0715], ["C", 0.3333, 0.3333, 0.0715], ["C", 0.5, 0.6667, 0.0715], ["C", 0.5, 0.1667, 0.0715], ["C", 0.6667, 0.5, 0.0715], ["C", 0.8333, 0.8333, 0.0715], ["C", 0.6667, 1.0, 0.0715], ["C", 0.8333, 0.3333, 0.0715], ["C", 0.0, 0.6667, 0.0715], ["C", 0.0, 0.1667, 0.0715], ["Si", 0.1667, 0.5, 0.1146], ["Si", 0.3333, 0.8333, 0.1146], ["Si", 0.1667, 1.0, 0.1146], ["Si", 0.3333, 0.3333, 0.1146], ["Si", 0.5, 0.6667, 0.1146], ["Si", 0.5, 0.1667, 0.1146], ["Si", 0.6667, 0.5, 0.1146], ["Si", 0.8333, 0.8333, 0.1146], ["Si", 0.6667, 1.0, 0.1146], ["Si", 0.8333, 0.3333, 0.1146], ["Si", 0.0, 0.6667, 0.1146], ["Si", 0.0, 0.1667, 0.1146], ["C", 0.1667, 0.6667, 0.129], ["C", 0.3333, 0.0, 0.129], ["C", 0.1667, 0.1667, 0.129], ["C", 0.3333, 0.5, 0.129], ["C", 0.5, 0.8333, 0.129], ["C", 0.5, 0.3333, 0.129], ["C", 0.6667, 0.6667, 0.129], ["C", 0.8333, 0.0, 0.129], ["C", 0.6667, 0.1667, 0.129], ["C", 0.8333, 0.5, 0.129], ["C", 0.0, 0.8333, 0.129], ["C", 0.0, 0.3333, 0.129], ["Si", 0.1667, 0.6667, 0.172], ["Si", 0.3333, 0.0, 0.172], ["Si", 0.1667, 0.1667, 0.172], ["Si", 0.3333, 0.5, 0.172], ["Si", 0.5, 0.8333, 0.172], ["Si", 0.5, 0.3333, 0.172], ["Si", 0.6667, 0.6667, 0.172], ["Si", 0.8333, 0.0, 0.172], ["Si", 0.6667, 0.1667, 0.172], ["Si", 0.8333, 0.5, 0.172], ["Si", 0.0, 0.8333, 0.172], ["Si", 0.0, 0.3333, 0.172], ["C", 1.0, 0.5, 0.1862], ["C", 0.1667, 0.8333, 0.1862], ["C", 0.0, 0.0, 0.1862], ["C", 0.1667, 0.3333, 0.1862], ["C", 0.3333, 0.6667, 0.1862], ["C", 0.3333, 0.1667, 0.1862], ["C", 0.5, 0.5, 0.1862], ["C", 0.6667, 0.8333, 0.1862], ["C", 0.5, 1.0, 0.1862], ["C", 0.6667, 0.3333, 0.1862], ["C", 0.8333, 0.6667, 0.1862], ["C", 0.8333, 0.1667, 0.1862], ["Si", 1.0, 0.5, 0.2293], ["Si", 0.1667, 0.8333, 0.2293], ["Si", 0.0, 0.0, 0.2293], ["Si", 0.1667, 0.3333, 0.2293], ["Si", 0.3333, 0.6667, 0.2293], ["Si", 0.3333, 0.1667, 0.2293], ["Si", 0.5, 0.5, 0.2293], ["Si", 0.6667, 0.8333, 0.2293], ["Si", 0.5, 1.0, 0.2293], ["Si", 0.6667, 0.3333, 0.2293], ["Si", 0.8333, 0.6667, 0.2293], ["Si", 0.8333, 0.1667, 0.2293], ["C", 0.1667, 0.6667, 0.2437], ["C", 0.3333, 0.0, 0.2437], ["C", 0.1667, 0.1667, 0.2437], ["C", 0.3333, 0.5, 0.2437], ["C", 0.5, 0.8333, 0.2437], ["C", 0.5, 0.3333, 0.2437], ["C", 0.6667, 0.6667, 0.2437], ["C", 0.8333, 0.0, 0.2437], ["C", 0.6667, 0.1667, 0.2437], ["C", 0.8333, 0.5, 0.2437], ["C", 0.0, 0.8333, 0.2437], ["C", 0.0, 0.3333, 0.2437], ["H", 0.1667, 0.6667, 0.268], ["H", 0.3333, 0.0, 0.268], ["H", 0.1667, 0.1667, 0.268], ["H", 0.3333, 0.5, 0.268], ["H", 0.5, 0.8333, 0.268], ["H", 0.5, 0.3333, 0.268], ["H", 0.6667, 0.6667, 0.268], ["H", 0.8333, 0.0, 0.268], ["H", 0.6667, 0.1667, 0.268], ["H", 0.8333, 0.5, 0.268], ["H", 0.0, 0.8333, 0.268], ["H", 0.0, 0.3333, 0.268], ["O", 0.3382, 0.161, 0.9635], ["O", 0.1458, 0.8217, 0.9628], ["O", 0.6355, 0.2604, 0.9021], ["Ga", 0.7507, 0.7534, 0.8202], ["Hf", 0.6667, 0.5204, 0.6896], ["Hf", 0.9902, 0.84, 0.6953], ["O", 0.5988, 0.0401, 0.7733], ["N", 0.1198, 0.0936, 0.7864], ["Ga", 0.2954, 0.5913, 0.8155], ["Ga", 0.4628, 0.4249, 0.7398], ["Hf", 0.4904, 0.4022, 0.8104], ["O", 0.5807, 0.5221, 0.7718], ["O", 0.5749, 0.962, 0.8958], ["O", 0.8083, 0.8432, 0.9044], ["N", 0.4192, 0.0522, 0.7297], ["O", 0.7933, 0.5716, 0.9078], ["O", 0.3467, 0.1293, 0.9082], ["O", 0.3268, 0.6626, 0.6596], ["N", 0.4571, 0.2729, 0.8488], ["Hf", 0.9369, 0.0158, 0.7576], ["Hf", 0.2005, 0.7424, 0.8713], ["N", 0.2534, 0.9292, 0.845], ["N", 0.9346, 0.1756, 0.7198], ["Ga", 0.6961, 0.7053, 0.7489], ["Ga", 0.5399, 0.8675, 0.9356], ["Ga", 0.3276, 0.33, 0.6792], ["O", 0.6664, 0.3434, 0.6624], ["O", 0.3372, 0.6694, 0.9638], ["O", 0.3331, 0.7291, 0.7167], ["O", 0.8606, 0.1654, 0.9622], ["N", 0.3432, 0.686, 0.8528], ["O", 0.3682, 0.706, 0.7818], ["Hf", 0.0921, 0.8421, 0.813], ["Hf", 0.016, 0.186, 0.934], ["Hf", 0.1751, 0.9898, 0.9338], ["O", 0.1683, 0.3254, 0.6617], ["O", 0.0376, 0.659, 0.8435], ["N", 0.5546, 0.6038, 0.7181], ["Hf", 0.4878, 0.7135, 0.6925], ["Ga", 0.1257, 0.3113, 0.7214], ["O", 0.5025, 0.9847, 0.9607], ["O", 0.6643, 0.8231, 0.9616], ["O", 0.0824, 0.0699, 0.905], ["N", 0.1459, 0.8257, 0.6649], ["N", 0.9609, 0.6449, 0.7881], ["Hf", 0.4963, 0.1377, 0.6894], ["O", 0.1067, 0.8245, 0.9055], ["O", 0.5033, 0.4238, 0.902], ["O", 0.1158, 0.1629, 0.8518], ["Hf", 0.0776, 0.2352, 0.8134], ["O", 0.3094, 0.4148, 0.8125], ["O", 0.6932, 0.8497, 0.8498], ["O", 0.464, 0.2448, 0.7764], ["O", 0.8318, 0.8849, 0.7162], ["Hf", 0.2838, 0.2414, 0.8811], ["O", 0.3479, 0.1754, 0.6621], ["Hf", 0.6323, 0.2311, 0.7529], ["O", 0.8142, 0.6486, 0.7232], ["O", 0.9922, 0.5074, 0.964], ["N", 0.6646, 0.5594, 0.8342], ["Hf", 0.2767, 0.5431, 0.9265], ["Hf", 0.9926, 0.6364, 0.9314], ["Hf", 0.1659, 0.6662, 0.6879], ["O", 0.8832, 0.1476, 0.8982], ["Ga", 0.5235, 0.7797, 0.8726], ["O", 0.1676, 0.3513, 0.962], ["O", 0.6559, 0.8394, 0.6615], ["O", 0.7563, 0.306, 0.7926], ["Hf", 0.6818, 0.674, 0.929], ["Hf", 0.4141, 0.8681, 0.7543], ["O", 0.5971, 0.0838, 0.8385], ["O", 0.564, 0.3396, 0.7169], ["O", 0.093, 0.9851, 0.7285], ["O", 0.2056, 0.346, 0.9058], ["Hf", 0.7225, 0.1645, 0.8776], ["O", 0.8654, 0.1397, 0.8394], ["N", 0.4931, 0.6906, 0.9126], ["O", 0.8029, 0.3736, 0.8557], ["O", 0.8319, 0.4093, 0.7336], ["O", 0.0281, 0.0243, 0.9617], ["O", 0.8277, 0.6678, 0.6618], ["O", 0.5918, 0.8921, 0.7192], ["O", 0.0873, 0.4428, 0.812], ["Hf", 0.9204, 0.4779, 0.8164], ["O", 0.5196, 0.4878, 0.9608], ["O", 0.8362, 0.6799, 0.962], ["N", 0.7871, 0.834, 0.7801], ["O", 0.2529, 0.9057, 0.7773], ["Ga", 0.427, 0.0878, 0.8412], ["O", 0.9762, 0.9813, 0.6629], ["Hf", 0.9028, 0.9853, 0.8699], ["Hf", 0.5167, 0.2947, 0.9349], ["Ga", 0.9309, 0.6006, 0.7482], ["O", 0.8344, 0.1748, 0.6608], ["O", 0.0675, 0.7152, 0.7194], ["Hf", 0.6678, 0.4422, 0.8716], ["O", 0.9431, 0.8711, 0.837], ["O", 0.6867, 0.168, 0.7085], ["O", 0.9922, 0.4939, 0.6619], ["O", 0.9057, 0.1561, 0.7832], ["O", 0.4985, 0.9962, 0.6605], ["O", 0.6689, 0.3303, 0.964], ["N", 0.2867, 0.293, 0.7225], ["Ga", 0.7353, 0.1205, 0.8063], ["Hf", 0.8922, 0.3327, 0.6973], ["N", 0.4921, 0.502, 0.6634], ["Hf", 0.2667, 0.0789, 0.7561], ["Hf", 0.7719, 0.0106, 0.6949], ["N", 0.1371, 0.5946, 0.9087], ["O", 0.1019, 0.465, 0.7118]]}, "definitions": "The barrier for holes is the channel's valence edge less the insulator's, and that for electrons is the insulator's conduction edge less the channel's. By our own rule, the glass's valence edge passes over one filled level for every 20 anions, which in oxides usually puts it 0.2 to 0.7 eV under the highest, and with nitrogen can put it further. Its conduction edge passes over up to as many empty levels that are spread over fewer than ten atoms.", "run_times": ["r²SCAN and HSE06 on the channel's crystal (8 atoms): 8 s on 16 vCPUs (Intel Xeon).", "melt, quench and vibrations of the glass with PET-MAD, 6 runs (107 atoms): 1,908 to 2,082 s each on 4 vCPUs (AMD EPYC).", "r²SCAN relaxation of the glass in the DFT code, 6 runs (107 atoms): 168 to 627 s each on 16 vCPUs (AMD EPYC, Intel Xeon).", "levels of the glass in the DFT code, once with HSE06 and twice with dielectric-dependent PBE0, 6 runs (107 atoms): 485 to 1,202 s each on 16 vCPUs (AMD EPYC, Intel Xeon).", "melt and quench of the insulator on the channel with PET-MAD, 10 runs (278 atoms): 1,210 to 4,407 s each on 16 vCPUs (AMD EPYC).", "r²SCAN relaxation of the stack in the DFT code, 10 runs (374 atoms): 203 to 678 s each on 16 vCPUs (AMD EPYC, Intel Xeon)."]}